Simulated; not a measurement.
{"fragment": "H", "formula": "H", "covered_by": "acac*, 3 in the cell, or 1.6 a nm²", "abbreviations": {"acac": "acetylacetonate, C5H7O2"}, "face": "Ir(211)", "about": "Part of a network of reactions for the thermal atomic layer deposition of Ir on itself. The slab was cut from the crystal at rev-vdW-DF2's lattice (a = 3.859 Å), and is 8.5 Å thick, with its lowest 50% of atoms held. It has (111) terraces three atoms wide, between (100) steps. In rev-vdW-DF2's tests of this slab with Cl, CO and an adatom, a finer k-mesh than the energies' moved an energy of adsorption by up to 0.008 eV (0.4%), a wider cell (where the site was the same) by 0.009 eV (0.5%), and more held layers by 0.02 eV (1.2%), where the percentages are of those energies' mean size.", "method": "Plane-wave PAW DFT in our DFT code. rev-vdW-DF2 made the structures and vibrations, from starts that learned potentials proposed, and r²SCAN+rVV10, optB88-vdW and RPBE are single points on those structures. optB88-vdW is close kin to rev-vdW-DF2, so their agreement shows little. RPBE has no dispersion, so it binds large fragments too weakly, to the slab and to each other. A star marks what is adsorbed. Energies are electronic, with no zero-point energy unless they say so. PET-MAD ran with D3 dispersion. The slab is Ir120, with its lowest 60 atoms held, in a cell of 1.82 nm² by 27.5 Å, with a dipole correction. Its k-mesh is 2×2 shifted for structures and 2×2 shifted for energies, which are extrapolated from a Gaussian smearing of 0.2 eV. Each energy had a search for lower electronic states. rev-vdW-DF2's also tested for a magnet, and the other methods have spin only where it found one. In a bond or a structure the slab's atoms are marked (s) and the layer's (l), and z is from the slab's highest atom under the layer alone. Atoms count as bonded within 1.22 times the sum of their covalent radii plus 0.1 Å, and hollows of different stacking aren't told apart. Wavenumbers are with the slab held still, so by the reduced mass the stretch of a bond to one of its atoms is too low, by up to about half where that atom is much the lighter. The layer is held still too, so the stretch of a heavy atom's bond to one of its light atoms can be several times too low. The layer's copies are spectators, and whatever the equation names is added to them. Every structure has that same count, which stay whole on the slab but are arranged anew, and its energy is taken against the layer alone, as its own search arranged it, which needn't be the lowest way. What is added can squeeze the spectators into the rest of a small cell, which can cost more than on a wide face at this coverage. Only a metal atom that is added, bare or in a complex, may bond to spectators, and not if one of its ligands is their like. Any other bond to one counts as another species, and so as another step. Whether such a layer would form, or last at a process's temperature, isn't tested here.", "the_layer_alone_in_rev-vdW-DF2": {"copies_by_their_bonds": {"C to 1 Ir (×2); O to 1 Ir (×2)": 2, "C to 1 Ir (×3); O to 1 Ir (×2)": 1}}, "known_errors": ["Against 9 binding energies of H, O and small molecules on Ru, Rh and Ir, derived from measurements, the mean absolute error was 0.33 eV (29% of the mean size) in rev-vdW-DF2, 0.49 (43%) in r²SCAN+rVV10, 0.33 (29%) in optB88-vdW and 0.29 (25%) in RPBE. In rev-vdW-DF2, all of them were too strong. RPBE's error is mostly that of NH₃ and two alkanes, which it binds too weakly or not at all. In rev-vdW-DF2, 7 differences between them of over 0.2 eV (0.61 on average) were 25% off, and 100% had the right sign. So rev-vdW-DF2 missed our pass mark (0.2 eV and 25%, with differences under 50% off and 85% right in sign). Trends between faces are barely tested. No measured case had a halogen, a precursor or a large ligand, or was on Mo or a compound.", "That check is of clean faces. Among spectators only two values were checked, water's binding among O on Ru and CO's barrier to burning among O on Rh (with 0.44 of a layer, against the measured 0.5), and the mean absolute error was 0.18 eV (20% of the mean size) in rev-vdW-DF2, 0.33 (37%) in r²SCAN+rVV10, 0.18 (21%) in optB88-vdW and 0.27 (30%) in RPBE. These are too few for a pass.", "A lower arrangement may exist. A fragment that is no step's reactant has seldom had such a start.", "Of 161 random states and tops on covered faces, a search twice as long from another seed found one lower by over 0.1 eV for 29 (18%), by 1.12 eV at most, and only a higher one for 25. It found one for 1 of the 2 that had none.", "In 14 random cases with no spin in the narrower cells, VASP's r²SCAN+rVV10 gave the saddles' heights over their two ends within 0.008 eV of this program's on average (1.0% of their mean size), and 0.04 eV at worst."], "search": "The learned potential PET-MAD relaxed 66 starts, and then 32 changes to the lowest. Some were set aside, as it bonded to a spectator (7 starts). Another learned potential relaxed the lowest again. DFT relaxed 4 of the proposed structures.", "reaction": "0.5 H2(g) → H*", "its_energy_eV": {"covered": {"rev-vdW-DF2": -0.74, "r²SCAN+rVV10": -0.88, "optB88-vdW": -0.69, "RPBE": -0.62, "range": "0.26 eV, 35% of their mean size (0.19 eV without RPBE)", "signs": "agree"}, "clean": {"rev-vdW-DF2": -0.77, "r²SCAN+rVV10": -0.91, "optB88-vdW": -0.71, "RPBE": -0.65}}, "rise_from_the_clean_face_eV": {"rev-vdW-DF2": 0.03, "r²SCAN+rVV10": 0.03, "optB88-vdW": 0.02, "RPBE": 0.03, "range": "0.01 eV, of values near zero (0.01 eV without RPBE)", "signs": "too near zero to tell"}, "in_rev-vdW-DF2": {"bonded": "H to 2 Ir", "bonded_on_the_clean_face": "H to 2 Ir", "bonds_to_the_slab_Å": {"H1–Ir(s)": [1.8, 1.8]}, "bader_charge_e": -0.17, "work_function_eV": {"the_layer_alone": 4.23, "with_it": 4.24}, "wavenumbers_cm-1": "437 894 1388", "to_the_nearest_spectators_Å": ["H1–O(l) 4.48", "H1–O(l) 4.56", "H1–H(l) 5.00"], "structure_Å": "H1 0.00 0.00 1.03; Ir(s) -0.76 1.22 -0.06; Ir(s) -0.23 -1.42 -0.07; O(l) 2.86 3.44 1.31; O(l) 0.27 -4.44 2.04; H(l) -3.42 -3.58 1.76"}, "notes": ["Some of the clean face's values are from a cell of another width."], "run_times": ["a search for a fragment's layers with the learned potential PET-MAD (260 atoms): 10,130 s on 16 vCPUs (AMD EPYC).", "anneals by molecular dynamics, and relaxations with a learned potential, and not DFT (162 atoms): 131 s on one shared H100.", "relaxations with a learned potential, and not DFT, 2 runs (162 to 163 atoms): 2 s each on one shared H100.", "rev-vdW-DF2 relaxation of a slab in our DFT code, 9 runs (162 to 163 atoms): 502 to 3,434 s each on 16 vCPUs (AMD EPYC, Intel Xeon).", "rev-vdW-DF2 single point on a slab in our DFT code, with a search for lower electronic states, 4 runs (162 to 163 atoms): 196 to 1,807 s each on 16 vCPUs (AMD EPYC, Intel Xeon).", "a search for a fragment's poses with the learned potential PET-MAD (121 atoms): 80 s on 16 vCPUs (Intel Xeon).", "a search for a fragment's poses among spectators with the learned potential PET-MAD (163 atoms): 697 s on 16 vCPUs (AMD EPYC).", "r²SCAN+rVV10 single point on a slab in our DFT code, with a search for lower electronic states, 2 runs (162 to 163 atoms): 355 to 373 s each on 16 vCPUs (AMD EPYC).", "optB88-vdW single point on a slab in our DFT code, with a search for lower electronic states, 2 runs (162 to 163 atoms): 107 to 160 s each on 16 vCPUs (AMD EPYC).", "RPBE single point on a slab in our DFT code, with a search for lower electronic states, 2 runs (162 to 163 atoms): 88 to 137 s each on 16 vCPUs (AMD EPYC).", "rev-vdW-DF2 force constants of an adsorbate by finite differences in our DFT code (163 atoms): 247 s on 16 vCPUs (AMD EPYC)."]}